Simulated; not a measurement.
{"formula": "Hf2ZrAgN", "space_group": "P4/mmm", "property": "electric field gradients and quadrupole couplings", "method": {"name": "r²SCAN", "program": "dft", "known_error": "In our tests on 74 crystals, 83 quadrupole couplings of various elements lay typically 10% from the measured ones, and within 25% four times in five, though small ones can be far off."}, "notes": ["The gradients are for atoms at rest. Vzz is the tensor's principal value of largest size. A coupling is the size of eQVzz/h, for the isotope's tabulated quadrupole moment Q (Stone, IAEA, INDC(NDS)-0833, 2021).", "Spin–orbit coupling is left out, which can move the gradients at and beside Hf. In our tests it moved some heavy elements' by next to nothing, and Bi's in Bi₂Se₃ by over half."], "caution": "Some of these results are doubtful; see the notes after them.", "structure": {"cell": {"a": 4.404, "c": 4.468}, "sites": [["Hf", "2e", 0, 0.5, 0.5], ["Zr", "1a", 0, 0, 0], ["Ag", "1c", 0.5, 0.5, 0], ["N", "1b", 0, 0, 0.5]], "relaxed_in": "r²SCAN", "starting_structure": "a calculated one from the Alexandria database"}, "values": {"sites": {"Hf": {"Vzz_1e21_V_per_m2": -35.1, "asymmetry": 0.06, "isotope": "177Hf", "quadrupole_coupling_size_MHz": 2864, "highest_NQR_line_MHz": 614}, "Zr": {"Vzz_1e21_V_per_m2": -13.0, "asymmetry": 0.0, "isotope": "91Zr", "quadrupole_coupling_size_MHz": 55.3, "highest_NQR_line_MHz": 16.6}, "Ag": {"Vzz_1e21_V_per_m2": 1.47, "asymmetry": 0.0}, "N": {"Vzz_1e21_V_per_m2": -0.1, "asymmetry": 0.0, "Vzz_axis": "along c (towards a neighbouring Zr)", "isotope": "14N", "quadrupole_coupling_size_MHz": 0.047, "highest_NQR_line_MHz": 0.035}}}, "ground_state": {"method": "r²SCAN", "program": "dft", "energy_above_hull_meV_per_atom": 82, "magnetic_order": "none"}, "notes_on_the_results": {"notes": ["By Löwdin's projections, N's p orbital along the axis of Vzz holds 1.40 electrons, and the two across it 1.41 each on average. These counts move charge from anions to cations, so they compare only between sites with like neighbours, and to about 0.03 electron. In our tests an imbalance of under 0.2 electron followed the gradient poorly.", "At Hf, Zr and Ag, a coarser mesh of k-points may change the gradient by up to a quarter, or by 0.04 × 10²¹ V/m² where it is small."]}, "run_times": {"this_property": ["r²SCAN single point with electric field gradients, 2 runs (5 atoms): 36 s (2,000 k-points) and 68 s (4,394 k-points) on 4 vCPUs (Intel Xeon).", "r²SCAN single point (5 atoms, 1,008 k-points): 35 s on 4 vCPUs (Intel Xeon).", "Together these used 9.3 vCPU-minutes."]}}